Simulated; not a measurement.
{"formula": "BaNiCo2F8", "space_group": "P-1", "property": "relaxed structure and formation energy", "method": {"name": "r²SCAN+U (U = 2.4 eV on Ni and 2.3 eV on Co)", "program": "dft", "known_error": "On oxides and halides with a U in our tests, it missed measured formation enthalpies by 0.03 eV per atom and volumes by 1% on average. Its competing phases and elements may have used any of our builds. Put on one zero, their energies agreed within 0.13 meV per atom in nine of ten, but about one magnetic run in fifty ended in another state."}, "notes": ["A learned potential took the relaxation's first steps, and DFT finished it. No distortion of lower symmetry was looked for, except any that an order of spins or orbitals brings, so the crystal may be unstable against one.", "The hull is built from a list of measured and predicted phases of these elements, in the same method. Most of those were relaxed by a learned potential and then loosely by DFT, which in a few left the potential's cell as it was.", "The energies of the metals with a U, and of O₂, F₂ and Cl₂, each have a shift that is fitted to measured formation enthalpies.", "In our tests on fluorides of Cr and Co, the method favoured the metal's higher valence by about 0.2 eV per metal atom, which bears on the energy above the hull.", "A label such as F1 counts that element's sites, in the structure's order.", "The formation energy is relative to bcc Ba, Ni's fitted energy, Co's fitted energy and F₂'s fitted energy.", "Our list of phases has no other structure of this formula, so none was compared.", "Its gap is called direct or indirect in the zone of the magnetic cell, which is twice as large as the crystal's primitive cell and folds its bands.", "In our tests on five chlorides and bromides, the gap in r²SCAN with a U was up to 1.5 eV too narrow. We have tested no fluoride, whose gap may be several eV too narrow.", "r²SCAN+U can choose the wrong magnetic order, or give one to a crystal that really has none."], "caution": "Some of these results are doubtful; see the notes after them.", "values": {"formation_energy_eV_per_atom": -2.715, "energy_above_hull_meV_per_atom": 107, "band_gap_eV": 3.84, "gap_is_direct": false, "least_direct_gap_eV": 3.9, "density_g_per_cm3": 4.56, "volume_Å3_per_atom": 14.13, "magnetic_order": "antiferromagnetic", "kind_of_order_is_decided_in_this_method": true, "net_moment_μB_per_formula_unit": 0.0, "dimensions_of_bonding": 3, "is_polar": false, "nearest_neighbours_Å": {"Co–F": 1.94, "Ni–F": 2.0, "Ba–F": 2.57}, "neighbours": {"Ba": "8 F at 2.57 to 2.75 Å", "Ni": "6 F (2 at 2.00, 2 at 2.04 and 2 at 2.05 Å) [NiF₆ octahedron, angles 82 to 98°]", "Co": "5 F at 1.94 to 2.06 Å [distorted CoF₅ square pyramid]", "F1 and F2": "1 Ni at 2.00 to 2.04 Å, 1 Co at 1.96 to 2.02 Å (Ni–F–Co 122 to 131°) and 1 Ba at 2.67 to 2.72 Å", "F3": "2 Co at 2.03 and 2.06 Å and 1 Ni at 2.05 Å", "F4": "1 Co at 1.94 Å and 2 Ba at 2.57 and 2.75 Å"}, "shortest_distances_of_other_pairs_Å": {"Co–Co": 2.99, "Ni–Co": 3.5, "Ba–Co": 3.81, "Ba–Ni": 3.87}, "lowest_mixture_of_other_formulas": [{"formula": "Ba2Ni3F10", "space_group": "C2/m", "share_of_atoms": 0.417, "formation_energy_eV_per_atom": -3.089, "structure_is_from": "the Materials Project"}, {"formula": "CoF2", "space_group": "P4_2/mnm", "share_of_atoms": 0.375, "formation_energy_eV_per_atom": -2.363, "structure_is_from": "the Materials Project"}, {"formula": "Ba2Co3F10", "space_group": "C2/m", "share_of_atoms": 0.208, "formation_energy_eV_per_atom": -3.114, "structure_is_from": "Alexandria"}], "energy_above_that_mixture_meV_per_atom": 107}, "structure": {"cell": {"a": 4.466, "b": 4.938, "c": 7.733, "alpha": 94.24, "beta": 93.21, "gamma": 92.62}, "sites": [["Ba", "1a", 0, 0, 0], ["Ni", "1b", 0, 0, 0.5], ["Co", "2i", 0.4807, 0.5303, 0.6927], ["F", "2i", 0.1384, 0.2361, 0.3182], ["F", "2i", 0.1827, 0.2318, 0.7131], ["F", "2i", 0.3369, 0.7326, 0.4866], ["F", "2i", 0.454, 0.7275, 0.9175]], "relaxed_in": "r²SCAN+U (U = 2.4 eV on Ni and 2.3 eV on Co)", "before_relaxation": {"source": "a calculated one from the Alexandria database", "space_group": "P-1", "cell": {"a": 4.567, "b": 5.013, "c": 7.827, "alpha": 95.08, "beta": 91.98, "gamma": 93.46}, "sites": [["Ba", "1a", 0, 0, 0], ["Ni", "1b", 0, 0, 0.5], ["Co", "2i", 0.4806, 0.5307, 0.6914], ["F", "2i", 0.1506, 0.2246, 0.3175], ["F", "2i", 0.181, 0.2352, 0.7131], ["F", "2i", 0.3303, 0.7264, 0.4883], ["F", "2i", 0.4444, 0.724, 0.917]]}}, "notes_on_the_results": {"notes": ["Through its 8 F, Ba shares edges with 2 Ba, 2 Ni and 2 Co, and corners with 4 Co. Through its 6 F, Ni shares edges with 2 Ba, and corners with 8 Co. Through its 5 F, Co shares edges with 1 Ba and 1 Co, and corners with 2 Ba and 4 Ni.", "Occupations of the d shells' natural orbitals, out of 1 for each spin, with U = 2.3 eV on Co and 2.4 eV on Ni: Ni, majority 1.00 × 5 and minority 1.00 × 3, 0.10, 0.09; Co, majority 1.00 × 4, 0.99 and minority 1.00, 0.99, 0.11, 0.06, 0.04.", "The electrons with a U may settle in several states, and this is the lowest that a search found in this cell."]}, "run_times": {"relaxation_and_ground_state": ["The learned potential PET-OMat, first guess at the structure, which DFT may not use (12 atoms): 7 s on 4 vCPUs (AMD EPYC).", "r²SCAN+U single point, 8 runs (12 atoms): from 11 s (60 k-points, light settings) to 34 s (60 k-points, spin-polarised) on 4 vCPUs (AMD EPYC), summing to 3.0 min.", "r²SCAN+U single point, 19 runs (spin-polarised): from 9 s (24 atoms, 18 k-points, light settings) to 41 s (24 atoms, 112 k-points) on 16 vCPUs (AMD EPYC), summing to 4.9 min.", "r²SCAN+U search for the lowest filling of the orbitals, 2 runs (spin-polarised, light settings): 30 s (24 atoms, 12 k-points) and 86 s (12 atoms, 18 k-points) on 4 vCPUs (AMD EPYC).", "r²SCAN+U relaxation, 2 runs (spin-polarised): 23 s (12 atoms, 60 k-points, 6 steps) and 93 s (24 atoms, 112 k-points, 4 steps) on 16 vCPUs (AMD EPYC).", "r²SCAN+U single point with band energies, 2 runs (24 atoms, 112 k-points, spin-polarised): 52 s (bands at 29 k-points) and 60 s (bands at 107 k-points) on 16 vCPUs (AMD EPYC).", "Together these used 2.7 vCPU-hours."]}}